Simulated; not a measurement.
{"formula": "La3Si4", "space_group": "Immm", "property": "magnetic ground state among collinear orders", "method": {"name": "r²SCAN", "program": "dft", "known_error": "On metals with no moment on V to Ni or in an f shell in our tests, it told rightly whether a magnet has a net moment or is an antiferromagnet in 4 of 7, gave moments to 7 of 18 that have no magnetic order, and made weak magnets' moments several times too large. Its competing phases and elements may have used one too. Put on one zero, their energies agreed within 0.13 meV per atom in nine of ten, but about one magnetic run in fifty ended in another state."}, "notes": ["The moments are spins alone, and a site's is that within a sphere whose radius is about 0.4 of its atom's shortest bond.", "A label such as La2 counts that element's sites, in the structure's order."], "caution": "Some of these results are doubtful; see the notes after them.", "structure": {"cell": {"a": 4.01, "b": 4.579, "c": 18.288}, "sites": [["La", "2a", 0, 0, 0], ["La", "4j", 0.5, 0, 0.1823], ["Si", "4i", 0, 0, 0.4352], ["Si", "4j", 0.5, 0, 0.3603]], "relaxed_in": "r²SCAN", "starting_structure": "a calculated one from the Alexandria database"}, "values": {"magnetic_order": "ferromagnetic", "kind_of_order_is_decided_in_this_method": false, "net_moment_μB_per_formula_unit": 0.6, "magnetisation_T": 0.042, "site_moments_μB": {"La2": 0.1}, "spin_polarisation_at_fermi_level_percent": -23, "list_of_orders": [{"order": "parallel spins", "energy_meV_per_magnetic_atom": 0}, {"order": "no moments", "energy_meV_per_magnetic_atom": 13.6}]}, "ground_state": {"method": "r²SCAN", "program": "dft", "energy_above_hull_meV_per_atom": 0}, "notes_on_the_results": {"notes": ["By their coarse meshes of k-points, the list's energies can be several meV off.", "The polarisation is averaged over about 0.1 eV, and is negative since it favours the minority spin.", "The magnetic order is undecided, since a rougher run with opposed spins, which are slight within the atomic spheres, ended near or below parallel spins and wasn't followed up. The values are for the lowest of the other states. DFT often gives a metal weak moments that the real one lacks, so this one's may not be real.", "No state is clearly lower than this one, of those found from seven collinear starts. The list's distances and energies, per magnetic atom, are from rougher runs with fewer k-points, on the structure relaxed from parallel spins. With the two compared states relaxed and with the full k-points, the best other state lies 8.6 meV per magnetic atom higher. One rougher run, whose opposed spins are slight within the atomic spheres, ended 2.1 meV per magnetic atom above parallel spins, and isn't counted among the other states. So parallel spins may lead by less or not at all. The atoms that count as magnetic here are 2/3 of the La."]}}